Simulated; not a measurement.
{"formula": "SrZr4Se8", "space_group": "R-3m", "property": "surface energy and work function", "of": {"face": "(0 0 0 1)", "terminations": ["Sr, with 4 Se at 2.04 Å beneath it as cut", "4 Se, with 4 Zr at 1.61 Å beneath it as cut"]}, "method": {"name": "r²SCAN+rVV10 on a slab", "program": "dft", "known_error": "In our r²SCAN tests, work functions were 0.2 eV too low on average and up to 0.7 (37 faces of 16 crystals), and five elements' mean surface energies within 21% of measurement; compounds' are untested."}, "notes": ["Those differ slightly, which adds to the error of any difference between the runs, and can by itself fail a check.", "The surface stress is rough: in our test on one face of a metal, it went from 0.8 to 1.9 N/m with the mesh and the thickness.", "The cut breaks 6.1 Sr–Se (3.01 Å) bonds per nm², for the two new faces together.", "The slab's two sides differ, so its energy and stress are their means, and any pair of numbers is in the order of the terminations.", "The slab is bare and stoichiometric. A learned potential (PET-OMat) chose its cut and starting positions, from which r²SCAN+rVV10 relaxed it, with its middle held. A reconstruction may have been missed, and no other thickness was tried."], "values": {"mean_surface_energy_J_per_m2": 0.48, "work_function_eV": [1.69, 5.03], "mean_tensile_surface_stress_averaged_over_directions_N_per_m": 0.0, "outer_atoms_move_out_from_slab_middle_A": [{"Sr": -0.3}, {"Se": -0.02}]}, "structure": {"cell": {"a": 7.556, "c": 21.859}, "sites": [["Sr", "3a", 0, 0, 0], ["Zr", "3b", 0, 0, 0.5], ["Zr", "9d", 0.5, 0, 0.5], ["Se", "6c", 0, 0, 0.2393], ["Se", "18h", 0.1636, 0.8364, 0.5737]], "relaxed_in": "r²SCAN+rVV10", "starting_structure": "a calculated one from the Alexandria database", "slab": {"atoms": 26, "thickness_A": 14.6, "surface_cell": {"a": 7.56, "b": 7.56, "gamma": 120.0}}}, "ground_state": {"method": "r²SCAN+rVV10", "program": "dft", "energy_above_hull_meV_per_atom": 8, "magnetic_order": "none"}, "notes_on_the_results": {"notes": ["Another cut of this face gives 0.43 J/m²."]}, "run_times": {"this_property": ["The learned potential PET-OMat, first guess at the structure, which DFT may not use (13 atoms): 11 s on 4 vCPUs (AMD EPYC).", "The learned potential PET-OMat, screening and relaxations of candidate slabs, 3 runs (at most 112 atoms): from 72 s (1 face) to 6.0 min (13 faces) on 16 vCPUs (AMD EPYC), summing to 8.6 min.", "r²SCAN+rVV10 relaxation in a fixed cell (26 atoms, 25 k-points, cell with vacuum, 3 steps): 3.7 min on 16 vCPUs (Intel Xeon).", "r²SCAN+rVV10 single point (26 atoms, 64 k-points, cell with vacuum): 89 s on 16 vCPUs (Intel Xeon).", "r²SCAN+rVV10 single point, 4 runs: from 40 s (13 atoms, 576 k-points) to 2.5 min (52 atoms, 40 k-points, cell with vacuum) on 16 vCPUs (Intel Xeon), summing to 6.1 min.", "r²SCAN+rVV10 relaxation in a fixed cell, 3 runs (cell with vacuum): from 50 s (26 atoms, 25 k-points, 9 steps) to 1.7 min (26 atoms, 25 k-points, 6 steps) on 16 vCPUs, summing to 3.9 min.", "r²SCAN+rVV10 single point (26 atoms, 360 k-points): 2.6 min on 16 vCPUs (AMD EPYC).", "r²SCAN+rVV10 single point, 2 runs (13 atoms): 2.1 min (704 k-points) and 2.7 min (672 k-points) on 4 vCPUs.", "Together these used 7.4 vCPU-hours.", "These runs were for 4 cuts of its faces together."]}}